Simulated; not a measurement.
{"material": "Im-3m Ta(110) on P-3m1 TiTe₂(0001)", "family": "joints between two conductors", "design": {"substrate": "TiTe2", "film": "Ta", "fit": 1}, "method": "One abrupt interface between two stoichiometric slabs in vacuum, at 0 K, with the film strained to the substrate. Indices are on the axes of each space group's standard setting. Each crystal was relaxed beforehand in r²SCAN+rVV10 in VASP. The learned potential PET-MAD ranked its faces and endings, and with D3 chose the arrangement, and but for magnetic metals and some other magnets set the film's thinning and inner displacements and each slab's far face, which DFT holds as they are. r²SCAN+rVV10 in our DFT code (PAW, 480 eV, dipole correction) relaxed up to 6 Å on each side of the interface, and the same atoms of each slab alone, for up to three pairs of endings. The values are those of the pair with the highest work of separation less the cost of its two cuts, which is the potential's less what the bare slabs gain in DFT.", "check_against_measurements": {"summary": "The works were compared with published values for 30 pairs. The 6 pairs of solid elements, whose values rest on estimated surface energies, were 0.27 J/m² off (root mean square), but the 24 of a metal on a carbide, nitride or boride, mostly measured as liquid drops and then raised by 28% (the median by which the solid metals' calculated surface energies exceed their liquids' measured surface tensions), were 1.3 J/m² too high on average, and their differences hardly beat predicting none (1.15 against 1.26 J/m²). The work functions of 41 faces, nearly all of elements, were 0.31 eV off, and 0.11 eV too low on average. Works between other compounds, and the distance, are unchecked. About a fifth of the library was added after this comparison: most of its magnets, ordered alloys and semimetals, every crystal of over 24 atoms, and those with Pr, Nd or a noble gas.", "properties": {"work of separation": {"bar": "missed, with an error in a change of 1.18 J/m², against a bar of 0.45 and 1.44 for predicting no change", "least_change_taken_as_resolved": "1.45 J/m²"}, "contact potential": {"bar": "missed, with an error in a change of 0.41 eV, against a bar of 0.30 and 0.82 for predicting no change", "least_change_taken_as_resolved": "0.45 eV"}}}, "warnings": ["Nothing tests how far the two crystals would react in time, or whether this interface could be grown. Other faces, endings or oxygen contents can give very different values."], "substrate": {"formula": "TiTe2", "space_group": "P-3m1", "lattice_lengths_A": [3.782, 3.782, 6.66], "face": "(0001)", "cells_in_the_ending": 1, "outer_planes_before_relaxing": "Te, Ti at 1.7 Å", "on_the_relaxed_bare_face": "each element's outermost atom lies at a depth of 0.0 Å for Te and 1.7 Å for Ti", "bare_work_function_eV": 5.01}, "film": {"formula": "Ta", "space_group": "Im-3m", "lattice_lengths_A": [3.294, 3.294, 3.294], "face": "(110)", "cells_in_the_ending": 1, "outer_planes_before_relaxing": "Ta, Ta at 2.3 Å", "note": "The lattice lengths are the unstrained crystal's, and the bare levels the strained film's.", "bare_work_function_eV": 4.96}, "fit": "8 cells of Ta(110) on 5 of TiTe₂(0001), with [001] along [1-100], in 61.9 Å² and 70 atoms; the film is strained by +1.5% and −0.6% in the plane and −0.3% along its normal", "values": {"work_of_separation_J_per_m2": 1.87, "shortest_distance_across_A": 2.76, "contact_potential_eV": -0.05}, "standard_errors": {}, "definitions": {"work_of_separation_J_per_m2": "The energy to part the interface into two relaxed slabs, with the film still strained.", "shortest_distance_across_A": "The shortest distance between an atom of the substrate and one of the film.", "contact_potential_eV": "The film's work function less the substrate's, on the bare faces that join."}, "search": ["the learned potential PET-MAD, with D3's dispersion, relaxed 32 placings, and has a work of separation of 2.12 J/m² for this one", "TiTe₂ ends, before relaxing and in one cell of its face, in Te, Ti at 1.7 Å"], "other_endings": [], "bonding": "shortest distance across 2.76 Å (Ta–Te, the film's atom first); contacts within 1.17 times their covalent radii and 0.7 Å of both atoms' shortest: Ta–Te 21.0 per nm² at 2.76–3.18 Å", "structure": {"cell_A": [[0.0, 6.551, 0.0], [-9.456, -3.276, 0.0], [0.0, 0.0, 35.84]], "symbols": "Te Ti Te Te Ti Te Te Ti Te Te Ti Te Te Ti Te Te Ti Te Te Ti Te Te Ti Te Te Ti Te Te Ti Te Ta Ta Ta Ta Ta Ta Ta Ta Ta Ta Ta Ta Ta Ta Ta Ta Ta Ta Ta Ta Ta Ta Ta Ta Ta Ta Ta Ta Ta Ta Ta Ta Ta Ta Ta Ta Ta Ta Ta Ta", "substrate_atoms": 30, "positions_from_the_learned_potential_A": [[-5.68, 1.09, 7.1], [-7.58, -0.01, 8.82], [-7.57, 2.18, 10.53], [-5.71, 1.1, 13.73], [-7.59, -0.0, 15.39], [-7.65, 2.19, 17.14], [-1.9, 1.09, 7.1], [-3.79, -0.01, 8.82], [-3.79, 2.18, 10.53], [-1.9, 1.08, 13.66], [-3.79, 0.02, 15.34], [-3.75, 2.19, 17.2], [-3.79, 4.36, 7.1], [-5.68, 3.26, 8.82], [-5.68, -1.09, 10.53], [-3.81, 4.37, 13.69], [-5.66, 3.27, 15.39], [-5.61, -1.08, 17.14], [-7.57, -2.19, 7.1], [-0.01, 6.54, 8.82], [-0.01, 2.18, 10.53], [-7.54, -2.17, 13.73], [-0.01, 0.02, 15.33], [-0.05, 2.19, 17.21], [-0.01, 4.36, 7.1], [-1.9, 3.26, 8.82], [-1.9, 5.46, 10.53], [-9.44, 1.09, 13.69], [-1.9, 3.26, 15.29], [-1.9, 5.45, 16.98], [-4.27, 0.48, 28.74], [-4.28, -1.16, 26.54], [-4.28, 0.48, 24.18], [-4.28, -1.15, 21.83], [-4.28, 0.43, 19.46], [-1.91, 5.39, 28.74], [-1.92, 3.76, 26.54], [-1.92, 5.4, 24.18], [-1.92, 3.73, 21.87], [-1.92, 5.38, 19.71], [-6.64, -1.16, 28.74], [-6.64, 3.76, 26.54], [-6.65, -1.15, 24.18], [-6.65, 3.76, 21.88], [-6.71, -1.15, 19.7], [-4.27, 3.76, 28.74], [-4.28, 2.12, 26.54], [-4.28, 3.76, 24.18], [-4.28, 2.12, 21.8], [-4.31, 3.8, 19.52], [-1.91, 2.12, 28.74], [-1.92, 0.48, 26.54], [-1.92, 2.12, 24.18], [-1.92, 0.51, 21.85], [-1.91, 2.15, 19.56], [-9.0, -2.79, 28.74], [-9.01, 2.12, 26.54], [-9.01, -2.79, 24.18], [-9.02, 2.13, 21.83], [-9.01, -2.85, 19.46], [-6.64, 2.12, 28.74], [-6.64, 0.48, 26.54], [-6.65, 2.12, 24.18], [-6.65, 0.48, 21.88], [-6.58, 2.12, 19.71], [-9.0, 0.48, 28.74], [-9.01, -1.16, 26.54], [-9.01, 0.48, 24.18], [-9.01, -1.16, 21.8], [-8.98, 0.53, 19.53]], "relaxed_positions_A": [[-5.68, 1.09, 7.1], [-7.58, -0.01, 8.82], [-7.57, 2.18, 10.53], [-5.72, 1.08, 13.74], [-7.58, -0.04, 15.41], [-7.67, 2.17, 17.16], [-1.9, 1.09, 7.1], [-3.79, -0.01, 8.82], [-3.79, 2.18, 10.53], [-1.91, 1.06, 13.67], [-3.8, 0.01, 15.34], [-3.74, 2.16, 17.26], [-3.79, 4.36, 7.1], [-5.68, 3.26, 8.82], [-5.68, -1.09, 10.53], [-3.82, 4.35, 13.73], [-5.69, 3.23, 15.4], [-5.59, -1.11, 17.17], [-7.57, -2.19, 7.1], [-0.01, 6.54, 8.82], [-0.01, 2.18, 10.53], [-7.55, -2.2, 13.73], [-0.01, 0.02, 15.34], [-0.06, 2.15, 17.26], [-0.01, 4.36, 7.1], [-1.9, 3.26, 8.82], [-1.9, 5.46, 10.53], [-9.44, 1.07, 13.73], [-1.9, 3.23, 15.3], [-1.9, 5.41, 16.97], [-4.27, 0.49, 28.74], [-4.28, -1.15, 26.54], [-4.28, 0.49, 24.18], [-4.27, -1.14, 21.88], [-4.27, 0.44, 19.51], [-1.91, 5.4, 28.74], [-1.92, 3.77, 26.54], [-1.92, 5.4, 24.18], [-1.92, 3.74, 21.92], [-1.92, 5.39, 19.73], [-6.64, -1.15, 28.74], [-6.64, 3.77, 26.54], [-6.65, -1.15, 24.18], [-6.65, 3.77, 21.92], [-6.71, -1.13, 19.73], [-4.27, 3.76, 28.74], [-4.28, 2.13, 26.54], [-4.28, 3.77, 24.18], [-4.27, 2.13, 21.84], [-4.31, 3.82, 19.55], [-1.91, 2.13, 28.74], [-1.92, 0.49, 26.54], [-1.92, 2.13, 24.18], [-1.92, 0.52, 21.89], [-1.92, 2.16, 19.6], [-9.0, -2.79, 28.74], [-9.01, 2.13, 26.54], [-9.01, -2.78, 24.18], [-9.02, 2.14, 21.88], [-9.02, -2.84, 19.51], [-6.64, 2.13, 28.74], [-6.64, 0.49, 26.54], [-6.65, 2.13, 24.18], [-6.64, 0.49, 21.92], [-6.59, 2.14, 19.73], [-9.0, 0.49, 28.74], [-9.01, -1.15, 26.54], [-9.01, 0.49, 24.18], [-9.02, -1.15, 21.84], [-8.98, 0.55, 19.55]], "largest_force_eV_per_A": 0.026}, "run_times": ["structure search with the learned potential PET-MAD and D3 (70 atoms): 70 s on 16 vCPUs (AMD EPYC).", "r²SCAN+rVV10 relaxation of a slab in our DFT code, 3 runs (30 to 70 atoms): 55 to 189 s each on 16 vCPUs (Intel Xeon).", "r²SCAN+rVV10 single point of a slab in our DFT code, 3 runs (30 to 70 atoms): 71 to 192 s each on 16 vCPUs (Intel Xeon)."]}